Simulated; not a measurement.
{"series": "Binding of L, with a charge of −1, to give Au(III) with 2 × L, at a net charge of +1", "what_changes": "the ligand L", "about": "These values are gathered from the members' own records, and the series may have further members that aren't given here. A pair of members is compared in the methods that have both. The methods disagree on it if two put it in opposite orders, each by more than any stated margin, and it's otherwise too close to tell if one is within that margin. Signs are counted likewise. A percentage is null where the mean size is within the margin. Agreement between methods doesn't show that they're right.", "quantities": [{"quantity": "log₁₀ K of binding, with 12 outer waters", "methods_and_checks": ["Single points in def2-TZVPD and SMD water, with any CCSD(T) in a local approximation (DLPNO) and near its basis limit, on B3LYP-D4's structures and vibrations of the lowest forms that a learned potential proposed, at 25 °C. Any CCSD(T) has ωB97M-V's outer waters. All methods share their arrangements, which scatter by about 6 kJ/mol a solute, so small differences between members may be chance. Against 553 binding constants that were measured, or follow from measured constants, ωB97M-V's values with 12 outer waters were 2.5 powers of ten off on average (50% of their mean size), with a mean error of +1.8. The other methods' average misses were: PBE0-D3(BJ) 3.3, r²SCAN-D4 2.9, CCSD(T) 2.5 (on 131). Between like-charged cases that differ only in the ion or the ligand, the 2741 changes were off by 67% of their measured mean size, and 92% of the 1754 of a power of ten or more had the right sign. Within one oxidation state, the 2708 changes were off by 67% of their measured mean size, and 92% of the 1736 of a power of ten or more had the right sign. The check of ωB97M-V, whose marks were 2 powers of ten, 50% and 85%, was missed."], "members": [{"member": "5-aminotetrazolate, as CH₂N₅⁻", "note": "[Au(CH₃N₅)(OH)(H₂O)₂]²⁺ + CH₂N₅⁻ ⇌ [Au(CH₃N₅)₂(OH)₂]⁺ + H₂O.", "ωB97M-V": 12.3, "PBE0-D3(BJ)": 11.5, "r²SCAN-D4": 11.3, "CCSD(T)": 12.4}, {"member": "acetate, as C₂H₃O₂⁻", "note": "[Au(C₂H₃O₂)(H₂O)₃]²⁺ + C₂H₃O₂⁻ ⇌ [Au(C₂H₃O₂)₂(H₂O)₂]⁺ + H₂O.", "ωB97M-V": 6.1, "PBE0-D3(BJ)": 5.5, "r²SCAN-D4": 6.0}, {"member": "bromide, as Br⁻", "note": "[AuBr(H₂O)₃]²⁺ + Br⁻ ⇌ [AuBr₂(H₂O)₂]⁺ + H₂O.", "ωB97M-V": 7.8, "PBE0-D3(BJ)": 7.6, "r²SCAN-D4": 6.6, "CCSD(T)": 10.2}, {"member": "chloride, as Cl⁻", "note": "[AuCl(H₂O)₃]²⁺ + Cl⁻ ⇌ [AuCl₂(H₂O)₂]⁺ + H₂O.", "ωB97M-V": 7.8, "PBE0-D3(BJ)": 6.4, "r²SCAN-D4": 5.6, "CCSD(T)": 10.1}, {"member": "glycinate, as C₂H₄NO₂⁻", "note": "[Au(C₂H₅NO₂)(OH)(H₂O)₂]²⁺ + C₂H₄NO₂⁻ ⇌ [Au(C₂H₄NO₂)₂]⁺ + 3 H₂O. Its record lists a doubt.", "ωB97M-V": 16.1, "PBE0-D3(BJ)": 17.5, "r²SCAN-D4": 14.9, "CCSD(T)": 19.5}, {"member": "nitrate, as NO₃⁻", "note": "[Au(NO₃)(H₂O)₃]²⁺ + NO₃⁻ ⇌ [Au(NO₃)₂(H₂O)₂]⁺ + H₂O.", "ωB97M-V": 1.4, "PBE0-D3(BJ)": -0.2, "r²SCAN-D4": 2.2, "CCSD(T)": 3.6}], "agreement": {"margin": 0.5, "all methods": {"on_each_member's_sign": {"agree": 5, "disagree": 0, "too_close_to_tell": 1}, "on_each_pair's_order": {"agree": 13, "disagree": 0, "too_close_to_tell": 2}}, "PBE0-D3(BJ) against ωB97M-V": {"on_each_member's_sign": {"agree": 5, "disagree": 0, "too_close_to_tell": 1}, "on_each_pair's_order": {"agree": 14, "disagree": 0, "too_close_to_tell": 1}, "mean_difference": -0.533, "mean_absolute_difference_as_percent_of_the_mean_size": 11.7, "mean_absolute_difference_in_changes_between_members_as_percent_of_their_mean_size": 20.4}, "r²SCAN-D4 against ωB97M-V": {"on_each_member's_sign": {"agree": 6, "disagree": 0}, "on_each_pair's_order": {"agree": 13, "disagree": 0, "too_close_to_tell": 2}, "mean_difference": -0.817, "mean_absolute_difference_as_percent_of_the_mean_size": 12.6, "mean_absolute_difference_in_changes_between_members_as_percent_of_their_mean_size": 20.1}, "CCSD(T) against ωB97M-V": {"on_each_member's_sign": {"agree": 5, "disagree": 0}, "on_each_pair's_order": {"agree": 9, "disagree": 0, "too_close_to_tell": 1}, "mean_difference": 2.08, "mean_absolute_difference_as_percent_of_the_mean_size": 22.9, "mean_absolute_difference_in_changes_between_members_as_percent_of_their_mean_size": 20.1}}}, {"quantity": "log₁₀ K of binding, with no outer waters", "methods_and_checks": ["Single points in def2-TZVPD and SMD water, with any CCSD(T) in a local approximation (DLPNO) and near its basis limit, on B3LYP-D4's structures and vibrations of the lowest forms that a learned potential proposed, at 25 °C. Each species' form was chosen by ωB97M-V, allowing for outer waters, and so needn't be its lowest without them, or in another method. Against 553 binding constants that were measured, or follow from measured constants, ωB97M-V's values with no outer waters were 9.3 powers of ten off on average (185% of their mean size), with a mean error of +9.3. The other methods' average misses were: PBE0-D3(BJ) 10.0, r²SCAN-D4 10.1, LC-ωPBE-D3(BJ) 10.4, CCSD(T) 9.1 (on 188). Between like-charged cases that differ only in the ion or the ligand, the 2741 changes were off by 121% of their measured mean size, and 93% of the 1754 of a power of ten or more had the right sign. Within one oxidation state, the 2708 changes were off by 120% of their measured mean size, and 93% of the 1736 of a power of ten or more had the right sign. The check of ωB97M-V, whose marks were 2 powers of ten, 50% and 85%, was missed."], "members": [{"member": "5-aminotetrazolate, as CH₂N₅⁻", "note": "[Au(CH₃N₅)(OH)(H₂O)₂]²⁺ + CH₂N₅⁻ ⇌ [Au(CH₃N₅)₂(OH)₂]⁺ + H₂O.", "ωB97M-V": 24.7, "PBE0-D3(BJ)": 26.4, "r²SCAN-D4": 26.4, "LC-ωPBE-D3(BJ)": 27.0, "CCSD(T)": 24.8}, {"member": "acetate, as C₂H₃O₂⁻", "note": "[Au(C₂H₄O₂)(OH)(H₂O)₂]²⁺ + C₂H₃O₂⁻ ⇌ [Au(C₂H₃O₂)₂(H₂O)₂]⁺ + H₂O.", "ωB97M-V": 18.7, "PBE0-D3(BJ)": 20.3, "r²SCAN-D4": 21.4, "LC-ωPBE-D3(BJ)": 19.0, "CCSD(T)": 20.1}, {"member": "bromide, as Br⁻", "note": "[AuBr(H₂O)₃]²⁺ + Br⁻ ⇌ [AuBr₂(H₂O)₂]⁺ + H₂O.", "ωB97M-V": 26.3, "PBE0-D3(BJ)": 27.5, "r²SCAN-D4": 26.6, "LC-ωPBE-D3(BJ)": 26.2, "CCSD(T)": 28.6}, {"member": "chloride, as Cl⁻", "note": "[AuCl(H₂O)₃]²⁺ + Cl⁻ ⇌ [AuCl₂(H₂O)₂]⁺ + H₂O.", "ωB97M-V": 25.4, "PBE0-D3(BJ)": 26.5, "r²SCAN-D4": 26.1, "LC-ωPBE-D3(BJ)": 25.5, "CCSD(T)": 27.7}, {"member": "glycinate, as C₂H₄NO₂⁻", "note": "[Au(C₂H₅NO₂)(OH)(H₂O)₂]²⁺ + C₂H₄NO₂⁻ ⇌ [Au(C₂H₄NO₂)₂]⁺ + 3 H₂O. Its record lists a doubt.", "ωB97M-V": 35.4, "PBE0-D3(BJ)": 37.5, "r²SCAN-D4": 37.1, "LC-ωPBE-D3(BJ)": 37.9, "CCSD(T)": 38.8}, {"member": "nitrate, as NO₃⁻", "note": "[Au(NO₃)(H₂O)₃]²⁺ + NO₃⁻ ⇌ [Au(NO₃)₂(H₂O)₂]⁺ + H₂O.", "ωB97M-V": 9.1, "PBE0-D3(BJ)": 9.6, "r²SCAN-D4": 11.8, "LC-ωPBE-D3(BJ)": 8.5, "CCSD(T)": 11.4}], "agreement": {"margin": 0.5, "all methods": {"on_each_member's_sign": {"agree": 6, "disagree": 0}, "on_each_pair's_order": {"agree": 12, "disagree": 2, "too_close_to_tell": 1}}, "PBE0-D3(BJ) against ωB97M-V": {"on_each_member's_sign": {"agree": 6, "disagree": 0}, "on_each_pair's_order": {"agree": 14, "disagree": 0, "too_close_to_tell": 1}, "mean_difference": 1.37, "mean_absolute_difference_as_percent_of_the_mean_size": 5.9, "mean_absolute_difference_in_changes_between_members_as_percent_of_their_mean_size": 6.6}, "r²SCAN-D4 against ωB97M-V": {"on_each_member's_sign": {"agree": 6, "disagree": 0}, "on_each_pair's_order": {"agree": 12, "disagree": 0, "too_close_to_tell": 3}, "mean_difference": 1.63, "mean_absolute_difference_as_percent_of_the_mean_size": 7.0, "mean_absolute_difference_in_changes_between_members_as_percent_of_their_mean_size": 11.6}, "LC-ωPBE-D3(BJ) against ωB97M-V": {"on_each_member's_sign": {"agree": 6, "disagree": 0}, "on_each_pair's_order": {"agree": 13, "disagree": 2}, "mean_difference": 0.75, "mean_absolute_difference_as_percent_of_the_mean_size": 4.2, "mean_absolute_difference_in_changes_between_members_as_percent_of_their_mean_size": 14.8}, "CCSD(T) against ωB97M-V": {"on_each_member's_sign": {"agree": 6, "disagree": 0}, "on_each_pair's_order": {"agree": 15, "disagree": 0}, "mean_difference": 1.97, "mean_absolute_difference_as_percent_of_the_mean_size": 8.5, "mean_absolute_difference_in_changes_between_members_as_percent_of_their_mean_size": 12.4}}}, {"quantity": "the product's shortest bond from the centre to that ligand, in Å", "methods_and_checks": ["B3LYP-D4 in C-PCM water, with no outer waters. Each species' form was chosen by ωB97M-V, allowing for outer waters, and so needn't be its lowest without them, or in another method."], "members": [{"member": "5-aminotetrazolate, as CH₂N₅⁻", "note": "In [Au(CH₃N₅)₂(OH)₂]⁺.", "B3LYP-D4": 2.04}, {"member": "acetate, as C₂H₃O₂⁻", "note": "In [Au(C₂H₃O₂)₂(H₂O)₂]⁺.", "B3LYP-D4": 1.996}, {"member": "bromide, as Br⁻", "note": "In [AuBr₂(H₂O)₂]⁺.", "B3LYP-D4": 2.409}, {"member": "chloride, as Cl⁻", "note": "In [AuCl₂(H₂O)₂]⁺.", "B3LYP-D4": 2.269}, {"member": "glycinate, as C₂H₄NO₂⁻", "note": "In [Au(C₂H₄NO₂)₂]⁺.", "B3LYP-D4": 1.996}, {"member": "nitrate, as NO₃⁻", "note": "In [Au(NO₃)₂(H₂O)₂]⁺.", "B3LYP-D4": 1.988}]}]}